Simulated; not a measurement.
{"formula": "ZnPtRh2O6", "space_group": "Cmmm", "property": "a calculation that gave no result", "of": {"calculation": "a search for hops in a learned potential", "settings": {"ion": "O", "by": "interstitial"}}, "method": {"name": "a search for hops in a learned potential, for the crystal as relaxed in r²SCAN", "program": "UPET 0.3.1, and the DFT code"}, "notes": ["The remaining notes are on the crystal's structure and ground state.", "Without a U, r²SCAN can turn an insulating oxide or halide with moments into a metal.", "The magnetic orders were compared without spin–orbit coupling, which is strong on Rh, and can change which is lowest.", "r²SCAN can give a metal moments that are too large, or that the real one lacks, and can choose the wrong order."], "caution": "The crystal's structure or ground state is in some doubt; see the notes after the results.", "structure": {"cell": {"a": 7.153, "b": 9.978, "c": 3.093}, "sites": [["Zn", "2a", 0, 0, 0], ["Pt", "2b", 0.5, 0, 0], ["Rh", "4f", 0.25, 0.25, 0.5], ["O", "4j", 0, 0.1482, 0.5], ["O", "8p", 0.1954, 0.3668, 0]], "relaxed_in": "r²SCAN", "starting_structure": "a calculated one, made by putting other elements into a structure from the Materials Project or the Crystallography Open Database and relaxing it with the learned potential PET-OMat"}, "ground_state": {"method": "r²SCAN", "program": "dft", "energy_above_hull_meV_per_atom": 47, "magnetic_order": "ferromagnetic", "kind_of_order_is_decided_in_this_method": false}, "notes_on_the_results": {"notes": ["No barrier is given for interstitial O, since the search in the learned potential failed to reach the saddle of a hop that may decide the barrier. So DFT had no sound path to calculate. The search ran in the learned potential PET-OMat, in a supercell of 80 atoms that repeats every 9.5 Å, with the crystal's lattice held. The interstitial and its saddles were then relaxed again in a cell of 320 atoms (15.9 Å), whose energies are given. In PET-OMat the perfect supercell is slightly unstable: relaxed from small random shifts, its atoms end up to 0.25 Å from their sites, and its energy falls by 2.7 meV per atom, or 0.22 eV in all. The hops are those of the distorted supercell, with one of each kind standing for the rest. The interstitial can rest in several forms. Form A is at (0.00, 0.06, 0.50), with 2 Zn at 1.92 Å and 1 O at 1.42 Å. Form B, which is 0.21 eV higher, is at (0.46, 0.06, 0.50), with 2 Pt at 1.91 Å, 2 Rh at 2.39 to 2.75 Å and 4 O at 2.25 to 2.47 Å. Form C, which is 0.72 eV higher, is at (0.05, 0.14, 0.32), with 1 Rh at 1.98 Å, 1 Zn at 2.02 Å and 1 O at 1.39 Å. Energies are counted from the interstitial's lowest form. The interstitial's lowest hops are one from form B to form B, of 1.27 Å in the ab plane, with its saddle at 0.38 eV; one from form A to form C, of 0.89 Å in the ab plane, at 1.25 eV; one from form C to form C, of 0.68 Å, at 1.36 eV; one from form A to form B, in which 2 atoms move together, by 2.95 and 0.89 Å, at 1.48 eV; one from form A to form B, in which 2 atoms move together, by 2.95 and 2.07 Å, at 1.49 eV. Of 40 candidate hops, 14 were followed to a saddle. The search dropped 2 of the 40 beforehand, for lying over about 5 eV halfway or for sliding to another resting place. As the potential relaxes them, without DFT, the hops that it followed to a saddle cross the crystal along b at 1.49 eV, which is at best an upper limit. That figure doesn't count as a value. As the potential relaxes it, a form of the interstitial has equivalent places 0.6 Å apart, which the search counts as one. No saddle was sought for the step between them, so if the path needs that step, the barrier may be higher. Halfway along, and roughly relaxed by the potential in the smaller cell, one hop whose saddle wasn't reached lies at 1.33 eV. The search broke down there, so that is no result. Every barrier, place, length and energy here, but the perfect crystal's, comes from structures that the learned potential relaxed and DFT didn't. Fixed settings of the search for hops, unless a run says otherwise: BFGS relaxes the defect's forms to 0.015 eV/Å or for 150 steps, whichever comes first. Each hop is first relaxed halfway along, in up to 5 of the roomiest ways past the atoms in between. Only hops that may bear on a barrier, and a few more, get a band, by one of those ways. Another way gets one only if its middle lies below that band's top, so a lower way can be missed. A band starts with 5 to 9 images between its ends, and has springs of 1 eV/Å² and the improved tangent. FIRE moves it to 0.3 eV/Å or for 25 steps, and then, with its top image climbing and looser limits for the others, to 0.04 eV/Å or for 80 steps. A band that passes a resting place is split there. A top image that hasn't settled is then moved on its own, by BFGS. A hop is given up if its ends relax to other places, if over 0.12 eV/Å is left on its top image, or if an atom jumps over 2.2 Å between images. In a larger cell BFGS relaxes each form and saddle to 0.01 eV/Å or for 110 steps, with a saddle kept from moving along its unstable mode, or along its band if none is found. It counts as lost there if its fastest atom's distance to one of its 4 nearest neighbours changes by over 0.3 Å. Any band still running 120 minutes into the search is stopped, and so is any relaxation at 180 minutes. Fixed settings of the denser bands in PET-OMat: up to 12 hops that still have no saddle, and may decide the easiest path or the barrier that was asked for, get such bands from two starts, and keep the lower. Those have 7 to 35 images between their ends, whatever number the run has set, and springs of 5 eV/Å². FIRE moves them whole for up to 250 steps, and only then do their top images climb, by BFGS. They are given up 220 minutes into the search, and in this potential the search's other two limits on time are 180 minutes longer than usual. Within one search, any second potential only recalculates the energies, with no atom moved, and its figures aren't given here.", "The remaining notes are on the crystal's structure and ground state.", "The magnetic order is undecided, since the lowest states are too close to rank with confidence."]}, "run_times": {"this_calculation": ["The learned potential PET-OMat, relaxations and nudged elastic bands for an interstitial's hops, then single points of the smaller cell in MACE-MPA-0 (81 atoms, at least 14 paths, minima and saddles relaxed again with 321 atoms): 4.4 h on 16 vCPUs (AMD EPYC)."]}}